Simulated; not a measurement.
{"formula": "CsMgZn3As2P", "space_group": "Pmm2", "property": "relaxed structure and formation energy", "method": {"name": "r²SCAN", "program": "dft", "known_error": "On compounds other than oxides and halides in our tests, it missed measured formation enthalpies by 0.06 eV per atom and volumes by 1.6% on average. Its competing phases and elements may have used any of our builds. Put on one zero, their energies agreed within 0.13 meV per atom in nine of ten, but about one magnetic run in fifty ended in another state."}, "notes": ["A learned potential took the relaxation's first steps, and DFT finished it. No distortion of lower symmetry was looked for, except any that an order of spins or orbitals brings, so the crystal may be unstable against one.", "The hull is built from a list of measured and predicted phases of these elements, in the same method. Most of those were relaxed by a learned potential and then loosely by DFT, which in a few left the potential's cell as it was.", "A label such as Zn1 counts that element's sites, in the structure's order.", "Our list of phases has no other structure of this formula, so none was compared."], "caution": "Some of these results are doubtful; see the notes after them.", "structure": {"cell": {"a": 4.153, "b": 4.245, "c": 10.622}, "sites": [["Cs", "1a", 0, 0, 0], ["Mg", "1c", 0.5, 0, 0.3582], ["Zn", "1b", 0, 0.5, 0.3514], ["Zn", "1b", 0, 0.5, 0.6513], ["Zn", "1c", 0.5, 0, 0.6521], ["As", "1d", 0.5, 0.5, 0.2234], ["As", "1d", 0.5, 0.5, 0.7781], ["P", "1a", 0, 0, 0.5067]], "relaxed_in": "r²SCAN", "before_relaxation": {"source": "a calculated one from the Open Quantum Materials Database", "space_group": "Pmm2", "cell": {"a": 4.189, "b": 4.281, "c": 10.647}, "sites": [["Cs", "1a", 0, 0, 0], ["Mg", "1c", 0.5, 0, 0.3543], ["Zn", "1b", 0, 0.5, 0.3503], ["Zn", "1b", 0, 0.5, 0.6494], ["Zn", "1c", 0.5, 0, 0.6497], ["As", "1d", 0.5, 0.5, 0.219], ["As", "1d", 0.5, 0.5, 0.7781], ["P", "1a", 0, 0, 0.5034]]}}, "values": {"formation_energy_eV_per_atom": -0.521, "energy_above_hull_meV_per_atom": 6, "cohesive_energy_eV_per_atom": 2.51, "band_gap_eV": 0.54, "gap_is_direct": true, "least_direct_gap_eV": 0.54, "density_g_per_cm3": 4.74, "volume_Å3_per_atom": 23.41, "magnetic_order": "none", "dimensions_of_bonding": 3, "is_polar": true, "nearest_neighbours_Å": {"Zn–As": 2.48, "Mg–As": 2.56, "Zn–P": 2.59, "Cs–As": 3.79}, "neighbours": {"Cs": "8 As (4 at 3.79 and 4 at 3.80 Å) [CsAs₈ cube]", "Mg": "2 As at 2.56 Å, 2 P at 2.61 Å and 5 Zn (4 at 2.97 and 1 at 3.12 Å) [MgAs₂P₂ tetrahedron, angles 106 to 112°]", "Zn1": "2 As at 2.48 Å, 2 P at 2.69 Å, 4 Mg at 2.97 Å and 1 Zn at 3.18 Å [ZnAs₂P₂ tetrahedron, angles 104 to 114°]", "Zn2": "2 As at 2.48 Å, 2 P at 2.62 Å and 5 Zn (4 at 2.97 and 1 at 3.18 Å) [ZnAs₂P₂ tetrahedron]", "Zn3": "2 As at 2.51 Å, 2 P at 2.59 Å, 4 Zn at 2.97 Å and 1 Mg at 3.12 Å [ZnAs₂P₂ tetrahedron, angles 107 to 116°]", "As1": "2 Zn at 2.48 Å, 2 Mg at 2.56 Å and 4 Cs at 3.80 Å", "As2": "4 Zn (2 at 2.48 and 2 at 2.51 Å) and 4 Cs at 3.79 Å", "P": "6 Zn (2 at 2.59, 2 at 2.62 and 2 at 2.69 Å) and 2 Mg at 2.61 Å"}, "lowest_mixture_of_other_formulas": [{"formula": "CsMg2Zn2As3", "space_group": "Pmmm", "share_of_atoms": 0.5, "formation_energy_eV_per_atom": -0.638, "structure_is_from": "OQMD"}, {"formula": "CsZn4P3", "space_group": "P4/mmm", "share_of_atoms": 0.25, "formation_energy_eV_per_atom": -0.419, "structure_is_from": "the Materials Project"}, {"formula": "CsZn4As2P", "space_group": "P4/mmm", "share_of_atoms": 0.25, "formation_energy_eV_per_atom": -0.414, "structure_is_from": "OQMD"}], "energy_above_that_mixture_meV_per_atom": 6}, "notes_on_the_results": {"notes": ["With a gap as narrow as this crystal's, r²SCAN can put the wrong valley lowest, as it does in Ge.", "Through its 2 As and 2 P, Mg shares edges with 5 Zn, and corners with 4 Mg (Mg–P/As–Mg 106 to 112°) and 6 Zn. Through its 2 As and 2 P, Zn1 shares edges with 4 Mg and 1 Zn, and corners with 10 Zn (Zn–As/P–Zn 104 to 178°). Through its 2 As and 2 P, Zn2 shares edges with 5 Zn, and corners with 4 Mg and 6 Zn (Zn–As/P–Zn 108 to 178°). Through its 2 As and 2 P, Zn3 shares edges with 1 Mg and 4 Zn, and corners with 2 Mg and 8 Zn (Zn–P/As–Zn 107 to 116°). That count leaves out Cs.", "The formation energy is relative to bcc Cs, hcp Mg, hcp Zn, black As (not its usual form) and black P (measured enthalpies usually start from red P or else from white P, which lies higher).", "No moments survive from a start with parallel spins.", "The band gap is direct, at Γ.", "At its size, the gap in r²SCAN is typically 20 to 40% too narrow, by our tests, and can be under half the real one."]}, "run_times": {"relaxation_and_ground_state": ["The learned potential PET-MAD, first guess at the structure, which DFT may not use (8 atoms): 10 s on 4 vCPUs (Intel Xeon).", "r²SCAN single point, 3 runs (8 atoms): from 18 s (60 k-points, spin-polarised) to 41 s (256 k-points) on 4 vCPUs (Intel Xeon), summing to 95 s.", "r²SCAN relaxation (8 atoms, 100 k-points, 5 steps): 22 s on 4 vCPUs (Intel Xeon).", "r²SCAN single point with band energies (8 atoms, 120 k-points, bands at 142 k-points): 12 s on 16 vCPUs (Intel Xeon).", "r²SCAN single point with band energies (8 atoms, 120 k-points, bands at 4 k-points): 21 s on 4 vCPUs (Intel Xeon).", "Together these used 13 vCPU-minutes."]}}